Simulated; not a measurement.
{"formula": "Ru2FeSn", "space_group": "Fm-3m", "property": "surface energy and work function", "of": {"face": "(1 1 1)", "termination": "half a plane of Fe, with Ru at 0.89 Å beneath it as cut"}, "method": {"name": "r²SCAN on a slab", "program": "dft", "known_error": "In our r²SCAN tests on four faces of Fe and Ni, work functions were 0.25 to 1.0 eV too low, and Fe's mean surface energy matched measurement; other magnets' are untested."}, "notes": ["The slab was started in the crystal's magnetic order, and no other was tried at the face.", "The surface stress is rough: in our test on one face of a metal, it went from 0.8 to 1.9 N/m with the mesh and the thickness.", "The moments are sizes, for each element's outermost atoms, however deep those lie. Each is within a sphere whose radius is about 0.4 of its atom's shortest bond, so a change in that bond at the face changes the value by that alone.", "The cut leaves half of one plane on each side, and a face that ends in a whole plane can have very different values.", "The cut breaks 24.2 Ru–Fe (2.68 Å), 18.1 Fe–Sn (3.09 Å), 18.1 Ru–Ru (3.09 Å) and 12.1 Ru–Sn (2.68 Å) bonds per nm², for the two new faces together.", "The slab is bare and stoichiometric. A learned potential (PET-OMat) chose its cut and starting positions, from which r²SCAN relaxed it. A reconstruction may have been missed, and no other thickness was tried.", "The values leave out spin–orbit coupling.", "The remaining notes are on the crystal's structure and ground state.", "r²SCAN can give a metal moments that are too large, or that the real one lacks, and can choose the wrong order."], "structure": {"cell": {"a": 6.184}, "sites": [["Ru", "8c", 0.25, 0.25, 0.25], ["Fe", "4a", 0, 0, 0], ["Sn", "4b", 0.5, 0.5, 0.5]], "relaxed_in": "r²SCAN", "starting_structure": "a measured one from the Crystallography Open Database", "slab": {"atoms": 24, "thickness_A": 10.7, "surface_cell": {"a": 4.37, "b": 7.57, "gamma": 90.0}}}, "values": {"surface_energy_J_per_m2": 2.48, "work_function_eV": 4.13, "tensile_surface_stress_averaged_over_directions_N_per_m": 0.1, "outer_atoms_move_out_from_slab_middle_A": {"Fe": -0.27}, "moment_within_spheres_of_topmost_atoms_μB": {"Fe": 3.3, "Ru": 1.0}, "their_moment_within_spheres_in_the_crystal_μB": {"Fe": 3.35, "Ru": 0.56}}, "ground_state": {"method": "r²SCAN", "program": "dft", "energy_above_hull_meV_per_atom": 0, "magnetic_order": "ferromagnetic"}, "notes_on_the_results": {"notes": ["Another cut of this face gives 2.43 J/m², as the mean of its two sides.", "Another cut of this face gives 2.34 J/m², as the mean of its two sides."]}, "run_times": {"this_property": ["The learned potential PET-OMat, first guess at the structure, which DFT may not use (4 atoms): 10 s on 4 vCPUs (AMD EPYC).", "The learned potential PET-OMat, screening and relaxations of candidate slabs, 3 runs (at most 96 atoms): from 19 s (1 face) to 75 s (8 faces) on 16 vCPUs (AMD EPYC), summing to 1.9 min.", "r²SCAN relaxation in a fixed cell, 6 runs (spin-polarised, cell with vacuum): from 21 s (12 atoms, 81 k-points, 5 steps) to 2.0 min (32 atoms, 45 k-points, 6 steps) on 16 vCPUs (AMD EPYC), summing to 6.4 min.", "r²SCAN single point, 8 runs (spin-polarised): from 19 s (12 atoms, 169 k-points, cell with vacuum) to 2.4 min (24 atoms, 104 k-points, cell with vacuum) on 16 vCPUs (AMD EPYC), summing to 9.9 min.", "r²SCAN single point, 3 runs (4 atoms, spin-polarised): from 72 s (3,211 k-points) to 2.5 min (3,510 k-points) on 4 vCPUs (AMD EPYC), summing to 5.0 min.", "Together these used 5.2 vCPU-hours.", "These runs were for 6 cuts of its faces together."]}}